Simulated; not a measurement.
{"formula": "SrCuV2O7", "space_group": "Pnma", "property": "effective masses", "method": {"name": "r²SCAN without spin–orbit coupling or phonons, as the bare bands' conductivity masses, averaged over each edge's carriers at 300 K", "program": "The DFT code and BoltzTraP2 26.3.1", "known_error": "We have no test on magnets or on bands as narrow as its electrons' and holes', whose masses depend strongly on the functional, and whose real carriers often hop as small polarons."}, "notes": ["A carrier's mass is the harmonic mean over directions.", "The distance to the next band is the least at one k-point, among the states within 0.1 eV of the edge.", "A density-of-states mass is that of one band with both spins which would hold as many carriers.", "The moments are held in their order, which a real crystal may have lost at 300 K. Another order, even of nearly the same energy, can halve or double a heavy mass.", "Values are capped at 50 mₑ. A heavier mass is only rough, and the interpolation's noise can make it far too light.", "Coordinates of k are in the reciprocal axes of the conventional cell.", "The remaining notes are on the crystal's structure and ground state.", "r²SCAN can choose the wrong magnetic order, or give one to a crystal that really has none."], "caution": "Some of these results are doubtful; see the notes after them.", "values": {"electron_mass_mₑ": 8.2, "electron_masses_by_direction_mₑ": {"along b": 4.0, "along c": 9.5, "along a": "over 50"}, "electron_density_of_states_mass_mₑ": 5.2, "effective_density_of_conduction_states_at_300_K_per_cm3": 2.9e+20, "conduction_bottom_at": "Γ", "distance_to_the_next_conduction_band_of_its_spin_eV": 0.0, "distance_to_the_conduction_bottom_of_the_other_spin_eV": 1.16, "hole_mass_mₑ": 26, "hole_masses_by_direction_mₑ": {"along b": 15, "along c": 28, "along a": "over 50"}, "hole_density_of_states_mass_mₑ": 16, "effective_density_of_valence_states_at_300_K_per_cm3": 1.5e+21, "valence_top_at": "near k = (0, 0.44, 0)", "distance_to_the_next_valence_band_of_its_spin_eV": 0.0, "distance_to_the_valence_top_of_the_other_spin_eV": 0.13}, "structure": {"cell": {"a": 14.441, "b": 5.453, "c": 7.409}, "sites": [["Sr", "4c", 0.2, 0.25, 0.1184], ["Cu", "4c", 0.1368, 0.25, 0.6116], ["V", "4c", 0.3887, 0.25, 0.8571], ["V", "4c", 0.4111, 0.25, 0.3865], ["O", "4c", 0.0247, 0.25, 0.1342], ["O", "4c", 0.3696, 0.25, 0.6175], ["O", "4c", 0.4945, 0.25, 0.9265], ["O", "8d", 0.1417, 0.0008, 0.7959], ["O", "8d", 0.1713, 0.4982, 0.4357]], "relaxed_in": "r²SCAN", "starting_structure": "a measured one from the Crystallography Open Database"}, "ground_state": {"method": "r²SCAN", "program": "dft", "energy_above_hull_meV_per_atom": 7, "magnetic_order": "ferromagnetic", "kind_of_order_is_decided_in_this_method": false}, "notes_on_the_results": {"notes": ["Electrons, whose edge lies at Γ: 3.99 mₑ along b, 9.54 along c and 120 along a, with a harmonic mean of 8.24. Their density-of-states mass, that of one band with both spins which would hold as many carriers as all their valleys do, is 5.17 mₑ. At the edge's own wavevector, the next band of its spin lies 0.02 eV higher. Among the states within 0.1 eV of the edge, that vertical distance falls to zero. The other spin's edge lies about 1.16 eV higher.", "Holes, whose edge lies at a point near k = (0, 0.44, 0): 14.9 mₑ along b, 27.9 along c and 94 along a, with a harmonic mean of 26.4. Their density-of-states mass, that of one band with both spins which would hold as many carriers as all their valleys do, is 15.6 mₑ. At the edge's own wavevector, the next band of its spin lies 0.01 eV lower. Among the states within 0.1 eV of the edge, that vertical distance falls to zero. The other spin's edge lies about 0.13 eV lower.", "HSE06 puts the valence top near k = (0, 0, 0.33), so the holes' masses may differ from these.", "The gap of these bands, 1.41 eV, is well under HSE06's, 3.62, but HSE06 can overstate the gaps of such compounds, so either may be the nearer.", "The remaining notes are on the crystal's structure and ground state.", "The magnetic order is undecided, since the lowest states are too close to rank with confidence.", "Without a U, the gap in r²SCAN of a compound with moments on an open d shell can be several times too narrow."]}, "run_times": {"this_property": ["r²SCAN single point with band energies, 8 runs (44 atoms, 64 k-points, spin-polarised): from 32 s (bands at 10 k-points) to 3.2 min (bands at 160 k-points) on 16 vCPUs (AMD EPYC), summing to 15 min.", "BoltzTraP2, band interpolation and Boltzmann transport (44 atoms, 12 bands, 146 irreducible k-points): 3 s on 4 vCPUs (AMD EPYC).", "Together these used 4.1 vCPU-hours."]}}